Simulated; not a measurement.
{"formula": "SrTi2F11", "space_group": "P-1", "property": "band gap and magnetic moments under pressure", "method": {"name": "r²SCAN, from cells of slightly less and more volume with the shape and atoms relaxed, at 0 K", "program": "dft", "known_error": "In our tests of r²SCAN on nine mostly stiff crystals without moments, the gap's dE/d ln V was on average 1.0 eV from the measured one and its dE/dP 7 meV per GPa, though a soft crystal's error per GPa can be many times that, and those tests say nothing of a magnet's slopes."}, "notes": ["The remaining notes are on the crystal's structure and ground state.", "Where the moments lie on non-metals, the gap in r²SCAN can be far narrower than a hybrid functional's.", "r²SCAN can choose the wrong magnetic order, or give one to a crystal that really has none."], "caution": "Some of these results are doubtful; see the notes after them.", "values": {"gap_slope_with_pressure_meV_per_GPa": null, "gap_slope_with_log_volume_eV": null, "least_direct_gap_slope_with_log_volume_eV": null, "log_moment_slope_with_log_volume": -0.06, "hydrostatic_bulk_modulus_GPa": 26.7}, "structure": {"cell": {"a": 7.913, "b": 8.094, "c": 8.189, "alpha": 99.92, "beta": 114.27, "gamma": 112.61}, "sites": [["Sr", "2i", 0.4874, 0.2256, 0.7593], ["Ti", "2i", 0.0175, 0.8473, 0.1635], ["Ti", "2i", 0.3127, 0.6198, 0.6314], ["F", "1a", 0, 0, 0], ["F", "1g", 0, 0.5, 0.5], ["F", "2i", 0.0276, 0.3493, 0.7608], ["F", "2i", 0.1601, 0.092, 0.7807], ["F", "2i", 0.1831, 0.7955, 0.0791], ["F", "2i", 0.2551, 0.0255, 0.3978], ["F", "2i", 0.263, 0.3849, 0.0766], ["F", "2i", 0.2776, 0.3756, 0.5955], ["F", "2i", 0.3241, 0.6247, 0.4122], ["F", "2i", 0.3558, 0.8692, 0.6839], ["F", "2i", 0.3821, 0.2926, 0.2744], ["F", "2i", 0.3927, 0.67, 0.8881]], "relaxed_in": "r²SCAN", "starting_structure": "a calculated one from the Alexandria database"}, "ground_state": {"method": "r²SCAN", "program": "dft", "energy_above_hull_meV_per_atom": 49, "band_gap_eV": 1.9, "magnetic_order": "antiferromagnetic", "kind_of_order_is_decided_in_this_method": false}, "notes_on_the_results": {"notes": ["With 2% less and more volume (steps of 0.02 in ln V), and the shape and atoms relaxed, in the same magnetic order, the pressure changes by +0.55 and −0.52 GPa, which is a bulk modulus of 26.7 GPa. Each 1% of volume changes a by 0.35%, b by 0.40% and c by 0.26%, and the angles too.", "The r²SCAN gap changes by −4 meV when squeezed and by −7 meV when stretched. Those make no single slope. The squeezed side alone gives a dE/d ln V of 0.19 eV and the stretched side −0.34, and neither counts as a result.", "The least direct gap changes by −4 meV when squeezed and by −6 meV when stretched. Those make no single slope. The squeezed side alone gives a dE/d ln V of 0.22 eV and the stretched side −0.31, and neither counts as a result.", "The integral of the spin density's size, which is 0.08 μB per atom, changes by +0.12% when squeezed and by −0.11% when stretched, so d ln m/d ln V is −0.06.", "The remaining notes are on the crystal's structure and ground state.", "The crystal's relaxation began in space group I4/mcm with 28 atoms in the primitive cell, and didn't keep that symmetry.", "Against the structure on which the magnetic orders were first compared, the lowest one's relaxation strains the crystal by up to 4.5% and shifts atoms by up to 0.99 Å.", "Relaxed from the crystal's structure, a start with parallel spins ends as low or lower, so the magnetic order is in doubt."]}, "run_times": {"this_property": ["r²SCAN relaxation in a fixed cell, 11 runs (112 atoms, 36 k-points, spin-polarised): from 9.4 min (5 steps) to 17 min (11 steps) on 16 vCPUs (AMD EPYC), summing to 2.5 h.", "r²SCAN single point with band energies, 3 runs (112 atoms, 36 k-points, spin-polarised): from 4.3 min (bands at 24 k-points) to 6.5 min (bands at 44 k-points) on 16 vCPUs (AMD EPYC), summing to 16 min.", "Together these used 44 vCPU-hours."]}}